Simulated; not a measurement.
{"formula": "Cr2Ni9Sn", "space_group": "P4/mmm", "property": "magnetocrystalline anisotropy and orbital moments", "method": {"name": "r²SCAN with spin–orbit coupling, in the projected form, by second variation, summed by tetrahedra", "program": "dft", "known_error": "On 20 ferromagnetic metals in our tests, given their measured structures and orders, it had the measured easy direction for 16 and the anisotropy constant within a factor of two for 10, but another order can reverse its sign. r²SCAN has no unique form for spins that can tilt. On 60 random magnets with small cells, in the DFT code but with smearing, older PAW data and coarser k-meshes, the spin–orbit part in its multicollinear form, which we trust less, differed from the projected form's by a median of 21%, and had the other sign for 6. In the projected form, second variation came within 10% of self-consistent runs for 56 of the 58 of those that had both."}, "notes": ["The anisotropy is for 0 K, and includes the dipolar energy. We haven't tested the orbital moments against measurements.", "An element's sites are numbered as they come in the structure.", "The remaining notes are on the crystal's structure and ground state.", "r²SCAN puts the magnetic metals Cr, Fe and Co too low in energy beside many of their compounds, so one that has been made can seem unstable, most of all where that element is among its competing phases.", "r²SCAN can give a metal moments that are too large, or that the real one lacks, and can choose the wrong order."], "values": {"anisotropy_constant_MJ_per_m3": -0.38, "anisotropy_energy_meV_per_magnetic_atom": -0.16, "easy_plane_at_right_angles_to": "c", "direction_is_clear_of_the_k_point_error": true, "field_that_turns_it_out_of_the_plane_T": 2.6, "spin_magnetisation_T": 0.36, "orbital_moments_μB": {"spins along c": {"Cr": 0.007, "Ni1": 0.003, "Ni2": 0.024, "Ni3": 0.028, "Ni4": 0.017}, "spins along a": {"Cr": 0.005, "Ni1": 0.007, "Ni2": 0.026, "Ni3": 0.028, "Ni4": 0.014}}}, "structure": {"cell": {"a": 3.589, "c": 10.715}, "sites": [["Cr", "2g", 0, 0, 0.3387], ["Ni", "1c", 0.5, 0.5, 0], ["Ni", "2e", 0, 0.5, 0.5], ["Ni", "2h", 0.5, 0.5, 0.3385], ["Ni", "4i", 0, 0.5, 0.1782], ["Sn", "1a", 0, 0, 0]], "relaxed_in": "r²SCAN", "starting_structure": "a calculated one from the Alexandria database"}, "ground_state": {"method": "r²SCAN", "program": "dft", "energy_above_hull_meV_per_atom": 30, "magnetic_order": "ferromagnetic"}, "notes_on_the_results": {"notes": ["Spin–orbit coupling is added to the collinear state by second variation. In r²SCAN the spin moments within atomic spheres are Cr 2.53, Ni1 0.07, Ni2 −0.19, Ni3 −0.24, Ni4 −0.10 μB.", "The spins lie in the plane at right angles to c. Along c they cost 0.162 meV per magnetic atom more, so K = −0.377 MJ/m³, to within about 0.136 from the k-points and how they are summed.", "In meV per magnetic atom, the energy along a less that along c is made of −0.036 from spin–orbit coupling in second variation with smearing, −0.117 from removing the smearing and −0.010 from the dipolar fields between the atoms (without a sample's shape). Half the change in each element's spin–orbit energy is Cr −0.016, Ni −0.007, Sn −0.012. That splits what two elements cause together equally between them, and would add up to the first part if second order were exact. The shares leave out what removing the smearing adds, so they are at best a rough guide to which element causes the anisotropy.", "Orbital moments are means over a site's atoms, projected on orthogonalised (Löwdin) atomic orbitals, in second variation, and positive where parallel to the atom's spin.", "As a magnet it has no easy axis, and so no magnetic hardness.", "The dipolar part is summed over the spin density of the run without spin–orbit coupling. It leaves out each atom's field on itself, taking an atom to be all the points that lie nearest to it.", "In its projected form, r²SCAN sees the spin density only along the direction that is being tested, so a tilt of the spins away from that direction has no exchange field.", "The finest k-mesh has 7,776 points. The directions' energies are summed on it by tetrahedra, which have no smearing but converge more slowly with the k-mesh. The density, the spin and orbital moments and the elements' shares have a Gaussian smearing of 0.1 eV. The PAW data and the cutoff, of 528 eV, are the defaults of the DFT code."]}, "run_times": {"this_property": ["r²SCAN single point (12 atoms, 288 k-points, spin-polarised): 42 s on 4 vCPUs (Intel Xeon).", "NumPy and SciPy, dipolar sum over the spin density: 8 s on 4 vCPUs (Intel Xeon).", "r²SCAN single point with force-theorem magnetic anisotropy, continued from the converged state, 2 runs (12 atoms, 288 k-points, spin-polarised): 6.1 min (2,304-point k-mesh for the non-self-consistent bands) and 13 min (7,776-point k-mesh for the non-self-consistent bands) on 4 vCPUs (Intel Xeon).", "Together these used 82 vCPU-minutes."]}}